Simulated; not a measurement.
{"formula": "CaMgTe2", "space_group": "R-3m", "property": "band gap under pressure", "method": {"name": "r²SCAN+rVV10, from cells of slightly less and more volume with the shape and atoms relaxed, at 0 K", "program": "dft", "known_error": "In our tests of r²SCAN on nine mostly stiff crystals without moments, the gap's dE/d ln V was on average 1.0 eV from the measured one and its dE/dP 7 meV per GPa, though a soft crystal's error per GPa can be many times that."}, "notes": ["The slopes leave out spin–orbit coupling, which can change them.", "The remaining notes are on the crystal's structure and ground state.", "The gap in r²SCAN+rVV10 is typically 20 to 30% too narrow, by our tests.", "With spin–orbit coupling a gap in r²SCAN+rVV10 is usually too narrow, so it needn't be nearer the real one than the gap without."], "caution": "Some of these results are doubtful; see the notes after them.", "values": {"gap_slope_with_pressure_meV_per_GPa": null, "gap_slope_with_log_volume_eV": null, "least_direct_gap_slope_with_log_volume_eV": null, "hydrostatic_bulk_modulus_GPa": 46.3}, "structure": {"cell": {"a": 4.335, "c": 21.322}, "sites": [["Ca", "3a", 0, 0, 0], ["Mg", "3b", 0, 0, 0.5], ["Te", "6c", 0, 0, 0.2436]], "relaxed_in": "r²SCAN+rVV10", "starting_structure": "a calculated one from the Alexandria database"}, "ground_state": {"method": "r²SCAN+rVV10", "program": "dft", "energy_above_hull_meV_per_atom": 34, "band_gap_eV": 2.16, "band_gap_with_spin_orbit_eV": 1.91, "magnetic_order": "none"}, "notes_on_the_results": {"notes": ["With 2% less and more volume (steps of 0.02 in ln V), and the shape and atoms relaxed, the pressure changes by +0.96 and −0.89 GPa, which is a bulk modulus of 46.3 GPa. Each 1% of volume changes a by 0.34% and c by 0.32%.", "The r²SCAN+rVV10 gap changes by −34 meV when squeezed and by +8 meV when stretched. Those make no single slope. The squeezed side alone gives a dE/d ln V of 1.71 eV and the stretched side 0.40, and neither counts as a result.", "The least direct gap changes by +2 meV when squeezed and by −85 meV when stretched. Those make no single slope. The squeezed side alone gives a dE/d ln V of −0.10 eV and the stretched side −4.23, and neither counts as a result."]}, "run_times": {"this_property": ["r²SCAN+rVV10 relaxation in a fixed cell, 5 runs (4 atoms, 392 k-points): from 11 s (1 step) to 17 s (2 steps) on 4 vCPUs (Intel Xeon), summing to 68 s.", "r²SCAN+rVV10 single point with band energies, 3 runs (4 atoms, 108 k-points, bands at 39 k-points): 9 s each on 4 vCPUs (Intel Xeon), summing to 27 s.", "Together these used 6.3 vCPU-minutes."]}}